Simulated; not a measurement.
{"formula": "Sr2PdSn", "space_group": "Amm2", "property": "optical response and colour of a metal", "method": {"name": "r²SCAN", "program": "dft", "known_error": "In our tests on 21 metals, its reflectance near 633 nm missed the measured one by 4 percentage points in the median, but by 19 to 28 in copper, TiN and AuAl₂, and in an earlier test by 38 in VN."}, "notes": ["The spectrum is that of independent particles, without local fields or spin–orbit coupling. The free electrons' damping isn't calculated, but taken as 0.1 eV. The transitions between bands are smeared by 0.1 eV, and their lifetimes, which would smooth peaks and dips, are left out.", "A reflectance is a flat surface's at normal incidence, and the colour is that of its mirror reflection in daylight. They and ε are means over polarisations. The film is free-standing and has that mean ε, and the sunlight is AM1.5G. The sphere is far smaller than the wavelength, and a value for a range is a mean over photon energy. The dip is the lowest clear local minimum from 390 to 750 nm, and its place is only rough.", "The lowest plasmon is taken as the first energy at which ε₁ rises through zero with an ε₂ under 2, or under 5 if that zero is sharp. The strongest peak of energy loss can lie far higher."], "values": {"unscreened_plasma_energy_of_free_electrons_eV": 3.11, "least_unscreened_plasma_energy_over_polarisations_eV": 1.75, "polarisation_of_plasmon_and_onset": "along a", "lowest_plasmon_eV": 6.62, "interband_onset_eV": null, "reflectance_percent": {"450 nm": 51, "550 nm": 46, "633 nm": 52, "650 nm": 55}, "permittivity_at_633_nm": {"ε1": -3.2, "ε2": 9.7}, "dip_in_reflectance": {"wavelength_nm": 500, "reflectance_percent": 45}, "interband_ε2": {"0.5 eV": 8.7, "0.75 eV": 8.0, "1 eV": 9.5, "1.25 eV": 13, "1.5 eV": 23, "2 eV": 8.6, "3 eV": 7.0, "5 eV": 4.8}, "plasmonic_quality_−ε1/ε2_at_633_nm": 0.33, "colour_CIELAB": {"L*": 74, "a*": 4, "b*": -2, "C*": 5}, "sunlight_absorbed_by_an_opaque_piece_percent": 51, "daylight_through_a_10_nm_film_percent": 43, "width_of_hyperbolic_range_eV": 0.3, "absorption_of_a_small_sphere_in_water_um2_per_um3": {"400 to 700 nm": 27, "700 to 1350 nm": 5.6}, "mean_interband_ε2_from_800_to_2500_nm": 12}, "structure": {"cell": {"a": 4.709, "b": 4.943, "c": 11.067}, "sites": [["Sr", "2a", 0, 0, 0], ["Sr", "2b", 0.5, 0, 0.2869], ["Pd", "2a", 0, 0, 0.7039], ["Sn", "2b", 0.5, 0, 0.5904]], "relaxed_in": "r²SCAN", "starting_structure": "a calculated one from the Alexandria database"}, "ground_state": {"method": "r²SCAN", "program": "dft", "energy_above_hull_meV_per_atom": 106, "magnetic_order": "none"}, "notes_on_the_results": {"notes": ["The free electrons' plasma energy is 3.11 eV (4.8 along a, 1.8 along b and 1.8 along c). The plasmon is given for light polarised along a, where the crystal conducts best. That polarisation's ε₁ first rises through zero at 1.08 eV, but with an ε₂ of 9.7 that is too damped to count as a plasmon. The lowest zero that is sharp, or has little loss, is the plasmon at 6.62 eV. By axis, the lowest plasmons are: 6.62 eV (a zero at 1.08 eV is too damped) along a, none under 8 eV (a zero at 0.49 eV is too damped) along b and 7.94 eV (a zero at 0.41 eV is too damped) along c.", "Up to 8 eV, the mean ε₂ of the transitions between bands has local peaks of 23 at 1.5 eV and 12 at 2.6 eV. For light polarised along a, the ε₂ of the transitions between bands is already over 1 at 0.3 eV, the lowest energy that is looked at, so no onset is given. A clear window, in which it stays under 1 just above the plasmon, is looked for only where the plasmon lies under 5 eV.", "At 633 nm, by axis, ε is −13 + 8.3i along a, −0.07 + 8.5i along b and 2.9 + 12i along c. Depending on the polarisation, it reflects 76% along a, 40% along b and 42% along c, a contrast of 36 points.", "The absorption of a small sphere of it in water has no strong, clear peak between 0.5 and 5 eV, but rises to 87 μm² per μm³ by 5 eV. The sphere's plasmon needs ε₁ near −3.5 and a small ε₂.", "From 0.66 eV to 0.96 eV the crystal is hyperbolic: ε₁ is negative for one polarisation and positive for another, and in both larger in size than ε₂. The loss matters least at 0.76 eV, where ε is −27 + 11i along a, 11 + 8.9i along b and 11 + 11i along c. Its lower end is set by the positive ε₁, and just beyond it ε is 7.6 + 7.9i along b. Its upper end is set by the negative ε₁, and just beyond it ε is −8.5 + 8.9i along a."]}, "run_times": {"this_property": ["r²SCAN single point with independent-particle optics (4 atoms, 504 k-points, 252-point k-mesh for the optics, 78 bands, k·p interpolation between the k-points): 67 s on 4 vCPUs (AMD EPYC)."]}}